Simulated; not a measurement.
{"formula": "TlPbCo2Br8", "space_group": "R-3", "property": "magnetic ground state among collinear orders", "method": {"name": "r²SCAN+U+rVV10 (U = 2.3 eV on Co)", "program": "dft", "known_error": "On oxides and halides with a U in our tests, it told rightly whether a magnet has a net moment or is an antiferromagnet in 158 of 184, missed measured ordered moments by 0.3 μB on average, and gave an order to 10 of 11 that really have none. Its competing phases and elements may have used any of our builds. Put on one zero, their energies agreed within 0.13 meV per atom in nine of ten, but about one magnetic run in fifty ended in another state."}, "notes": ["The moments are spins alone, and a site's is that within a sphere whose radius is about 0.4 of its atom's shortest bond.", "A label such as Br1 counts that element's sites, in the structure's order.", "The values with spin–orbit coupling rest on a further run, with no atom moved and the spins started along c. All the others leave it out.", "Moments that are too large can reverse the polarisation's sign, as they do in iron."], "caution": "Some of these results are doubtful; see the notes after them.", "values": {"magnetic_order": "ferromagnetic", "kind_of_order_is_decided_in_this_method": false, "net_moment_μB_per_formula_unit": 6.28, "magnetisation_T": 0.2, "site_moments_μB": {"Co": 2.58, "Br1": 0.11, "Br2": 0.05}, "spin_polarisation_at_fermi_level_percent": -12, "with_spin_orbit": {"sizes_of_spin_moments_μB": {"Co": 2.58}, "net_spin_moment_μB_per_formula_unit": 6.38}, "without_it_on_the_same_k_points": {"sizes_of_spin_moments_μB": {"Co": 2.59}, "net_spin_moment_μB_per_formula_unit": 6.48}, "list_of_orders": [{"order": "parallel spins", "energy_meV_per_magnetic_atom": 0}, {"order": "spins opposed in 1/3 of the Co–Co pairs at 5.97 Å and 2/3 at 6.24 Å", "energy_meV_per_magnetic_atom": 1.4}, {"order": "spins opposed in all of the Co–Co pairs at 5.97 Å and none at 6.24 Å", "energy_meV_per_magnetic_atom": 2.4}, {"order": "spins opposed in 2/3 of the Co–Co pairs at 5.97 Å and 1/3 at 6.24 Å", "energy_meV_per_magnetic_atom": 3.4}]}, "structure": {"cell": {"a": 6.737, "c": 28.231}, "sites": [["Tl", "3a", 0, 0, 0], ["Pb", "3b", 0, 0, 0.5], ["Co", "6c", 0, 0, 0.253], ["Br", "6c", 0, 0, 0.3361], ["Br", "18f", 0.0208, 0.3664, 0.5597]], "relaxed_in": "r²SCAN+U+rVV10 (U = 2.3 eV on Co)", "starting_structure": "a calculated one from the Alexandria database"}, "ground_state": {"method": "r²SCAN+U+rVV10", "program": "dft", "energy_above_hull_meV_per_atom": 120}, "notes_on_the_results": {"notes": ["By their coarse meshes of k-points, the list's energies can be several meV off.", "The polarisation is averaged over about 0.1 eV, and is negative since it favours the minority spin.", "The magnetic order is undecided, since the lowest states are too close to rank with confidence. One of them has opposed spins and no net moment, and the values are for another.", "This is the lowest state found from 11 collinear starts. The list's distances and energies, per Co, are from rougher runs with fewer k-points, on the structure relaxed from parallel spins. With the two compared states relaxed and with the full k-points, the best other state of short period (spins opposed in 2/3 of the pairs at 5.97 Å and 2/3 at 6.24 Å) lies 1.5 meV per Co higher. An order that turns over less often, as with two layers up and two down, or unevenly, as with one spin in four, lies closer to parallel spins, at +0.6 meV per Co with the full k-points, but isn't counted as the best other state. The list leaves out further states, from +3.6 up.", "The electrons with a U may settle in several states, and this is the lowest that a search found in this cell.", "The ground state's Fermi level lies about 0.2 eV below a gap of about 2.5 eV, with 1 hole between them for every 12 atoms. It isn't a half-metal: the minority spin has a gap of 2.52 eV, but the Fermi level lies 0.14 eV below it.", "The crystal comes out as a metal with its U, which suits insulators: a U favours moments, and an order of charges or orbitals that would open a gap can be missed."]}}